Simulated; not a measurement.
{"formula": "Ca2LaMg9", "space_group": "R-3m", "property": "optical response and colour of a metal", "method": {"name": "r²SCAN", "program": "dft", "known_error": "In our tests on 21 metals, its reflectance near 633 nm missed the measured one by 4 percentage points in the median, but by 19 to 28 in copper, TiN and AuAl₂, and in an earlier test by 38 in VN."}, "notes": ["The spectrum is that of independent particles, without local fields or spin–orbit coupling. The free electrons' damping isn't calculated, but taken as 0.1 eV. The transitions between bands are smeared by 0.1 eV, and their lifetimes, which would smooth peaks and dips, are left out.", "A reflectance is a flat surface's at normal incidence, and the colour is that of its mirror reflection in daylight. They and ε are means over polarisations. The film is free-standing and has that mean ε, and the sunlight is AM1.5G. The sphere is far smaller than the wavelength, and a value for a range is a mean over photon energy. The dip is the lowest clear local minimum from 390 to 750 nm, and its place is only rough.", "r²SCAN misplaces the f levels of La, so the transitions from or to them are unreliable.", "The lowest plasmon is taken as the first energy at which ε₁ rises through zero with an ε₂ under 2, or under 5 if that zero is sharp. The strongest peak of energy loss can lie far higher. Over 8 eV ε₁ often grazes zero, so the plasmon can be many eV wide, and another zero could have counted. Its energy hasn't been tested against measurement."], "structure": {"cell": {"a": 6.152, "c": 29.914}, "sites": [["Ca", "6c", 0, 0, 0.1426], ["La", "3a", 0, 0, 0], ["Mg", "3b", 0, 0, 0.5], ["Mg", "6c", 0, 0, 0.3336], ["Mg", "18h", 0.1654, 0.8346, 0.2503]], "relaxed_in": "r²SCAN", "starting_structure": "a calculated one from the Alexandria database"}, "values": {"unscreened_plasma_energy_of_free_electrons_eV": 3.6, "least_unscreened_plasma_energy_over_polarisations_eV": 3.51, "polarisation_of_plasmon_and_onset": "none, as they are those of the mean ε", "lowest_plasmon_eV": 10.22, "interband_onset_eV": null, "reflectance_percent": {"450 nm": 64, "550 nm": 63, "633 nm": 71, "650 nm": 72}, "permittivity_at_633_nm": {"ε1": -12, "ε2": 11}, "dip_in_reflectance": {"wavelength_nm": 520, "reflectance_percent": 60}, "interband_ε2": {"0.5 eV": 96, "0.75 eV": 70, "1 eV": 44, "1.25 eV": 32, "1.5 eV": 18, "2 eV": 10, "3 eV": 7.2, "5 eV": 2.5}, "plasmonic_quality_−ε1/ε2_at_633_nm": 1.1, "colour_CIELAB": {"L*": 84, "a*": 6, "b*": 0, "C*": 6}, "sunlight_absorbed_by_an_opaque_piece_percent": 27, "daylight_through_a_10_nm_film_percent": 35, "width_of_hyperbolic_range_eV": 0.0, "absorption_of_a_small_sphere_in_water_um2_per_um3": {"400 to 700 nm": 22, "700 to 1350 nm": 3.6}, "mean_interband_ε2_from_800_to_2500_nm": 49}, "ground_state": {"method": "r²SCAN", "program": "dft", "energy_above_hull_meV_per_atom": 22, "magnetic_order": "none"}, "notes_on_the_results": {"notes": ["The free electrons' plasma energy is 3.60 eV (3.5 across c and 3.8 along c). With the transitions between bands, the lowest plasmon lies at 10.22 eV, where the mean ε₁ rises through zero and ε₂, with the free electrons' part, is 0.11.", "The mean ε₂ of the transitions between bands is already over 1 at 0.3 eV, the lowest energy that is looked at, so no onset is given. A clear window, in which it stays under 1 just above the plasmon, is looked for only where the plasmon lies under 5 eV.", "At 633 nm, depending on the polarisation, it reflects 73% across c and 67% along c, a contrast of 7 points by the unrounded values.", "The absorption of a small sphere of it in water has no strong, clear peak between 0.5 and 5 eV, but rises to 217 μm² per μm³ by 5 eV. The sphere's plasmon needs ε₁ near −3.5 and a small ε₂."]}, "run_times": {"this_property": ["r²SCAN single point with independent-particle optics (12 atoms, 196 k-points, 175 bands, k·p interpolation between the k-points): 1.7 min on 4 vCPUs (AMD EPYC)."]}}